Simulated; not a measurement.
{"formula": "Sc8CP3Te3", "space_group": "R-3m", "property": "relaxed structure and formation energy", "method": {"name": "r²SCAN", "program": "dft", "known_error": "On compounds other than oxides and halides in our tests, it missed measured formation enthalpies by 0.06 eV per atom and volumes by 1.6% on average. Its competing phases and elements may have used any of our builds. Put on one zero, their energies agreed within 0.13 meV per atom in nine of ten, but about one magnetic run in fifty ended in another state."}, "notes": ["A learned potential took the relaxation's first steps, and DFT finished it. No distortion of lower symmetry was looked for, except any that an order of spins or orbitals brings, so the crystal may be unstable against one.", "The values with spin–orbit coupling rest on a further run, with no atom moved. All the others leave it out.", "The hull is built from a list of measured and predicted phases of these elements, in the same method. Most of those were relaxed by a learned potential and then loosely by DFT, which in a few left the potential's cell as it was.", "In our tests the cohesive energies of 22 transition metals missed by 0.4 eV per atom on average, and a compound carries its elements' errors in proportion.", "The states at the Fermi level are averaged over about 0.1 eV.", "A label such as Sc1 counts that element's sites, in the structure's order.", "Our list of phases has no other structure of this formula, so none was compared."], "values": {"formation_energy_eV_per_atom": -1.318, "energy_above_hull_meV_per_atom": 90, "cohesive_energy_eV_per_atom": 5.1, "band_gap_eV": 0.0, "states_at_fermi_level_per_eV_per_atom": 0.78, "unenhanced_sommerfeld_coefficient_mJ_per_K2_per_mol_of_atoms": 1.83, "density_g_per_cm3": 4.19, "volume_Å3_per_atom": 22.41, "magnetic_order": "none", "formation_energy_with_spin_orbit_eV_per_atom": -1.314, "band_gap_with_spin_orbit_eV": 0.0, "states_at_fermi_level_with_spin_orbit_per_eV_per_atom": 0.78, "dimensions_of_bonding": 3, "is_polar": false, "nearest_neighbours_Å": {"Sc–C": 2.32, "Sc–P": 2.57, "Sc–Te": 2.96}, "neighbours": {"Sc1": "3 P at 2.57 Å, 3 Te at 2.98 Å and 3 Sc at 3.55 Å [ScP₃Te₃ octahedron, angles 79 to 96°]", "Sc2": "1 C at 2.32 Å, 2 P at 2.64 Å, 2 Te at 2.96 Å and 5 Sc (2 at 3.17, 2 at 3.39 and 1 at 3.55 Å)", "C": "6 Sc at 2.32 Å", "P": "6 Sc (2 at 2.57 and 4 at 2.64 Å)", "Te": "6 Sc (4 at 2.96 and 2 at 2.98 Å)"}, "lowest_mixture_of_other_formulas": [{"formula": "Sc2PTe", "space_group": "P6_3/mmc", "share_of_atoms": 0.8, "formation_energy_eV_per_atom": -1.615, "structure_is_by_analogy": true}, {"formula": "Sc2C", "space_group": "R-3m", "share_of_atoms": 0.2, "formation_energy_eV_per_atom": -0.579, "structure_is_by_analogy": true}], "energy_above_that_mixture_meV_per_atom": 90}, "structure": {"cell": {"a": 7.62, "c": 20.055}, "sites": [["Sc", "6c", 0, 0, 0.267], ["Sc", "18h", 0.1483, 0.8517, 0.0622], ["C", "3a", 0, 0, 0], ["P", "9e", 0.5, 0, 0], ["Te", "9d", 0.5, 0, 0.5]], "relaxed_in": "r²SCAN", "before_relaxation": {"source": "a calculated one from the Alexandria database", "space_group": "R-3m", "cell": {"a": 7.621, "c": 20.161}, "sites": [["Sc", "6c", 0, 0, 0.2672], ["Sc", "18h", 0.1481, 0.8519, 0.062], ["C", "3a", 0, 0, 0], ["P", "9e", 0.5, 0, 0], ["Te", "9d", 0.5, 0, 0.5]]}}, "notes_on_the_results": {"notes": ["Through its 3 P and 3 Te, Sc1 shares edges with 12 Sc, and corners with 6 Sc (Sc–P/Te–Sc 180°). Through its 1 C, 2 P and 2 Te, Sc2 shares edges with 8 Sc, and corners with 9 Sc (Sc–P/C/Te–Sc 106 to 180°).", "The formation energy is relative to hcp Sc (ferromagnetic in r²SCAN, unlike the real metal; the moments lower that metal by about 40 meV per Sc atom), graphite, black P (measured enthalpies usually start from red P or else from white P, which lies higher) and trigonal Te.", "Weak moments appear on a coarse mesh of k-points, but not on the finest."]}, "run_times": {"relaxation_and_ground_state": ["The learned potential PET-MAD, first guess at the structure, which DFT may not use (15 atoms): 10 s on 4 vCPUs (Intel Xeon).", "r²SCAN single point, 5 runs (15 atoms): from 16 s (100 k-points, light settings) to 2.7 min (100 k-points, spin-polarised, light settings) on 4 vCPUs (Intel Xeon), summing to 4.7 min.", "r²SCAN single point, 7 runs: from 12 s (15 atoms, 320 k-points) to 1.7 min (15 atoms, 100 k-points, spin-polarised, light settings) on 16 vCPUs, summing to 5.1 min.", "r²SCAN relaxation, 2 runs (15 atoms, 5×5×5 k-mesh, spin-polarised, 5 steps): 25 to 28 s each on 16 vCPUs (Intel Xeon).", "r²SCAN single point with band energies (15 atoms, 5×5×5 k-mesh, bands at 90 k-points): 7 s on 16 vCPUs (AMD EPYC).", "r²SCAN single point with density of states (15 atoms, 4×4×4 k-mesh, 8×8×8 k-mesh for the density of states): 11 s on 16 vCPUs (Intel Xeon).", "r²SCAN+SOC single point with density of states (15 atoms, 4×4×4 k-mesh, 8×8×8 k-mesh for the density of states): 45 s on 16 vCPUs (Intel Xeon).", "Together these used 2.2 vCPU-hours."]}}